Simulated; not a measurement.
{"formula": "TlBa2SbO6", "space_group": "Fm-3m", "property": "band gap", "method": {"name": "HSE06, without phonons or spin–orbit coupling, but for the values that name the coupling", "program": "dft", "known_error": "In our tests on 31 oxides and halides of Zn, Cd, Ga, In, Ge, Sn or Sb, HSE06's gap was nearly always narrower than the measured one, by 0.55 eV on average."}, "notes": ["The change that spin–orbit coupling makes to the gap is from HSE06 made self-consistent with it."], "caution": "The crystal's structure or ground state is in some doubt; see the notes after the results.", "values": {"band_gap_eV": 1.12, "gap_type": "direct", "valence_top_at": "Γ", "conduction_bottom_at": "Γ", "least_direct_gap_eV": 1.12, "band_gap_with_spin_orbit_eV": 1.1, "least_direct_gap_with_spin_orbit_eV": 1.1}, "structure": {"cell": {"a": 8.42}, "sites": [["Tl", "4a", 0, 0, 0], ["Ba", "8c", 0.25, 0.25, 0.25], ["Sb", "4b", 0.5, 0.5, 0.5], ["O", "24e", 0.2642, 0, 0]], "relaxed_in": "r²SCAN", "starting_structure": "a calculated one from the Open Quantum Materials Database"}, "ground_state": {"method": "r²SCAN", "program": "dft", "energy_above_hull_meV_per_atom": 5, "band_gap_eV": 0.21, "band_gap_with_spin_orbit_eV": 0.23, "magnetic_order": "none"}, "notes_on_the_results": {"notes": ["The coupling changes the ground state's gap, and its direct gaps on average, by so little that the bands are taken not to be inverted by it.", "The remaining notes are on the crystal's structure and ground state.", "The crystal lies 5 meV per atom above another structure of this formula, one built by analogy with a form of Ba₂LaSbO₆, in space group R-3."]}, "run_times": {"this_property": ["HSE06 single point with band energies (10 atoms, 5×5×5 k-mesh, bands at 3 k-points): 41 s on 16 vCPUs (Intel Xeon).", "HSE06+SOC single point (10 atoms, 5×5×5 k-mesh): 2.0 min on 16 vCPUs (Intel Xeon).", "Together these used 44 vCPU-minutes."]}}